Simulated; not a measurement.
{"step": "SiH3SiH* → SiH3* + SiH*", "face": "Mo₅Si₃(110)", "about": "Part of a network of reactions for the thermal atomic layer deposition of Mo5Si3 on itself. The slab was cut from the crystal at rev-vdW-DF2's lattice (a = 9.661, c = 4.905 Å), and is 6.8 Å thick, with its lowest 39% of atoms held and Si outermost. In rev-vdW-DF2 it had the lowest surface energy of 18 endings of 3 low-index faces that aren't polar, each in its smallest cell, at chemical potentials midway between those of the film's equilibria with its two neighbouring solids. In rev-vdW-DF2's tests of this slab with Cl, CO and an adatom, a finer k-mesh than the energies' moved an energy of adsorption by up to 0.01 eV (0.7%), a wider cell (where the site was the same) by 0.010 eV (0.5%), and more held layers by 0.11 eV (5.8%), where the percentages are of those energies' mean size.", "method": "Plane-wave PAW DFT in our DFT code. rev-vdW-DF2 made the structures and vibrations, from starts that learned potentials proposed, and r²SCAN+rVV10, optB88-vdW and RPBE are single points on those structures. optB88-vdW is close kin to rev-vdW-DF2, so their agreement shows little, and RPBE has no dispersion, so it binds large fragments too weakly. A star marks what is adsorbed. Each fragment is alone in its cell on a clean face, where a film that grows is crowded and rough. Energies are electronic, with no zero-point energy unless they say so. The slab is Mo30Si24, with its lowest 21 atoms held, in a cell of 1.01 nm² by 22.5 Å, with a dipole correction. Its k-mesh is 2×2 shifted for structures and 3×3 for energies, which are extrapolated from a Gaussian smearing of 0.2 eV. Each energy had a search for lower electronic states. rev-vdW-DF2's also tested for a magnet, and the other methods have spin only where it found one. Wavenumbers are with the slab held still, so by the reduced mass the stretch of a bond to one of its atoms is too low, by up to about half where that atom is much the lighter. Reactants and products are each at their lowest found, and apart, from runs that aren't among those timed here. Atoms count as bonded within 1.22 times the sum of their covalent radii plus 0.1 Å, and hollows of different stacking aren't told apart.", "search": "The learned potential PET-MAD began 18 scans and 40 guesses with the bonds half made, and refined the lowest, which it also tried at 24 other places. Another learned potential climbed from 32 copies of the lowest tops. DFT tried 4 of the lowest paths, and a lower one may exist. Moves between sites and conformers are taken to be faster than the step. One calculator jumped between all these structures, which is the likely cause of any warning on its trajectory's energy.", "known_errors": ["Against 15 barriers of small molecules on Ru, Rh, Ir and NiAl, derived from measurements (three are those of functionals that match molecular beams, one of them RPBE), the mean absolute error was 0.41 eV (46% of the mean size) in rev-vdW-DF2, 0.50 (55%) in r²SCAN+rVV10, 0.35 (39%) in optB88-vdW and 0.16 (18%) in RPBE. On average rev-vdW-DF2 put the 7 from the gas 0.56 eV (77%) too low, the 5 splittings on the surface 0.29 eV (31%) too low and the 3 recombinations 0.28 eV (22%) too high. In rev-vdW-DF2, 29 differences between them of over 0.2 eV (0.87 on average) were 58% off, and 86% had the right sign. So rev-vdW-DF2 missed our pass mark (0.2 eV and 25%, with differences under 50% off and 85% right in sign). RPBE met it. Trends between faces are barely tested. No measured case had a halogen, a precursor or a large ligand, or was on Mo or a silicide.", "A random 162 steps were searched again on PET-MAD alone, about three times as hard and from another seed. In rev-vdW-DF2 its top was over 0.1 eV lower (about 14% of a typical barrier) in 24, and that much higher in 11. Only 10 of the lower ones were converged saddles that lead to the products, and those were at most 0.5 eV lower.", "As a test of the program alone, VASP made r²SCAN+rVV10 single points on the same structures for 1099 steps of smaller fragments without spin. Its barriers differed from our DFT code's by a mean 0.004 eV (0.6% of their mean size), and by at most 0.03."], "outcome": "The top is a saddle that was converged on DFT's forces, with a negative curvature along its mode. DFT relaxations from its two sides gave the structures before and after it. Those could stop at 0.05 eV/Å, so either may be a shelf and no true minimum. The saddle's mode hardly changes the reacting Si–Si distance, so it's mainly another motion, such as a turn, a slide or an approach to the slab.", "top_above_the_reactants_eV": {"rev-vdW-DF2": 0.46, "r²SCAN+rVV10": 0.56, "optB88-vdW": 0.49, "RPBE": 0.62, "range": "0.16 eV, 30% of their mean size (0.10 eV without RPBE)"}, "reaction_energy_eV": {"rev-vdW-DF2": -0.59, "r²SCAN+rVV10": -0.48, "optB88-vdW": -0.65, "RPBE": -0.5, "range": "0.17 eV, 31% of their mean size (0.17 eV without RPBE)", "signs": "agree"}, "rates": {"about": "By transition-state theory, at kT/h over the highest in free energy of the top and the two sides, with no tunnelling, diffusion or count of equivalent paths. Where two fragments meet, a constant is per site, and is to be multiplied by both coverages. The adsorbate's atoms vibrate harmonically on a rigid slab, with imaginary modes and those under 50 cm⁻¹ raised to that, which understates the entropy of what is loosely bound.", "°C": [200, 300, 400], "forward": {"rev-vdW-DF2_zero_point_change_to_the_top_eV": -0.04, "rev-vdW-DF2_prefactor_over_the_top_at_300_°C_per_s": "6.9e+12", "log10_rate_constant_per_s": {"rev-vdW-DF2": [8.3, 9.2, 9.7], "r²SCAN+rVV10": [7.2, 8.2, 9.0], "optB88-vdW": [8.0, 8.9, 9.5], "RPBE": [6.6, 7.7, 8.5], "range": [1.7, 1.5, 1.2], "range_without_RPBE": [1.1, 1.0, 0.7]}}, "backward": {"rev-vdW-DF2_zero_point_change_to_the_top_eV": -0.05, "rev-vdW-DF2_prefactor_over_the_top_at_300_°C_per_s": "3.3e+12", "log10_rate_constant_per_s": {"rev-vdW-DF2": [1.8, 3.7, 5.0], "r²SCAN+rVV10": [1.9, 3.8, 5.1], "optB88-vdW": [0.8, 2.9, 4.3], "RPBE": [1.1, 3.1, 4.5], "range": [1.1, 0.9, 0.8], "range_without_RPBE": [1.1, 0.9, 0.8]}}}, "in_rev-vdW-DF2": {"apart": {"SiH3SiH*": "Si to 1 Mo and 2 Si; Si to 2 Mo; H to 1 Mo", "SiH3*": "Si to 2 Mo; H to 1 Mo", "SiH*": "Si to 2 Mo and 1 Si"}, "along_the_path": {"before": {"eV_against_the_top_on_the_structures_mesh": -0.08, "parting_Si1–Si3_Å": 2.93, "bonded": "Si to 2 Mo and 1 Si; Si to 1 Mo and 1 Si; H to 1 Mo"}, "top": {"eV_against_the_top_on_the_structures_mesh": 0.0, "parting_Si1–Si3_Å": 3.08, "bonded": "Si to 2 Mo and 1 Si (×2); H to 1 Mo"}, "after": {"eV_against_the_top_on_the_structures_mesh": -0.28, "parting_Si1–Si3_Å": 3.29, "bonded": "Si to 2 Mo and 1 Si (×2); H to 1 Mo (×2)"}}, "at_the_top": {"bonds_to_the_slab_Å": {"Si1–Mo(s)": [2.44, 2.44], "Si1–Si(s)": [2.51], "Si3–Si(s)": [2.4], "Si3–Mo(s)": [2.51, 2.92], "H5–Mo(s)": [1.8]}, "own_bonds_Å": {"Si1–H2": 1.5, "Si3–H4": 1.5, "Si3–H5": 1.71, "Si3–H6": 1.52}, "bader_charge_e": -0.26, "bader_charges_e": {"Si1": 0.58, "H2": -0.61, "Si3": 1.52, "H4": -0.61, "H5": -0.49, "H6": -0.64}, "work_function_eV": {"clean": 4.92, "with_it": 4.55}, "d_band_centre_of_the_bonded_atoms_when_clean_eV": -0.32, "largest_move_of_a_slab_atom_Å": 0.16, "wavenumbers_cm-1": "238i 129 197 211 232 301 359 425 477 511 619 661 803 1036 1541 2005 2085 2101", "structure_Å": "Si1 0.00 0.00 0.95; H2 -0.19 0.26 2.42; Si3 -2.47 1.85 1.08; H4 -2.64 1.00 2.29; H5 -4.11 2.30 0.88; H6 -1.94 3.21 1.48; Si(s) -1.28 1.15 -0.88; Mo(s) 1.47 0.55 -0.91; Mo(s) -0.46 -1.52 -0.90; Mo(s) -2.13 3.92 -0.96; Mo(s) -4.06 1.86 -0.87"}}, "run_times": ["a search for a fragment's poses with the learned potential PET-MAD (60 atoms): 146 s on 16 vCPUs (AMD EPYC).", "a search for a step's saddles with the learned potential PET-MAD (60 atoms): 659 s on 16 vCPUs (Intel Xeon).", "rev-vdW-DF2 search for a saddle and its ends in our DFT code, with the learned potential PET-MAD choosing the steps, 2 runs (60 atoms): 164 to 522 s each on 16 vCPUs (AMD EPYC).", "rev-vdW-DF2 relaxation of a slab in our DFT code (54 atoms): 20 s on 16 vCPUs (AMD EPYC).", "rev-vdW-DF2 single point on a slab in our DFT code, with a search for lower electronic states, 3 runs (54 to 60 atoms): 14 to 263 s each on 16 vCPUs (AMD EPYC, Intel Xeon).", "r²SCAN+rVV10 single point on a slab in our DFT code, with a search for lower electronic states, 2 runs (54 to 60 atoms): 105 to 142 s each on 16 vCPUs (Intel Xeon).", "optB88-vdW single point on a slab in our DFT code, with a search for lower electronic states, 2 runs (54 to 60 atoms): 19 to 89 s each on 16 vCPUs (AMD EPYC, Intel Xeon).", "RPBE single point on a slab in our DFT code, with a search for lower electronic states, 2 runs (54 to 60 atoms): 16 to 40 s each on 16 vCPUs (AMD EPYC, Intel Xeon).", "searches for saddles and their ends with a learned potential, and not DFT (60 atoms): 33 s on one shared H100.", "rev-vdW-DF2 force constants of an adsorbate by finite differences in our DFT code (60 atoms): 467 s on 16 vCPUs (Intel Xeon)."]}